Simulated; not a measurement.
{"formula": "Ti5S4", "space_group": "I4/m", "property": "plasma frequency and Fermi velocity", "method": {"name": "r²SCAN", "program": "The DFT code and BoltzTraP2 26.3.1", "known_error": "In our tests on 28 metals, its plasma frequencies missed the measured ones by 13% in the median and were mostly too high, most of all in the magnets Fe and FeSn, at 1.7 and 2.6 times the measured."}, "notes": ["BoltzTraP2 interpolated the bands from 527 irreducible k-points. The sums over the Fermi surface are at 300 K, without spin–orbit coupling. The plasma frequency is Drude's, unscreened. All electrons are taken to have one mean free path λ, which isn't calculated. Correlations that make electrons heavier are left out."], "structure": {"cell": {"a": 9.378, "c": 3.366}, "sites": [["Ti", "2a", 0, 0, 0], ["Ti", "8h", 0.301, 0.3739, 0], ["S", "8h", 0.063, 0.2624, 0]], "relaxed_in": "r²SCAN", "starting_structure": "a calculated one from the Open Quantum Materials Database"}, "values": {"plasma_frequency_eV": 2.3, "rms_fermi_velocity_1e5_m_per_s": 1.93, "resistivity_times_mean_free_path_1e-16_ohm_m2": 20.1, "lowest_plasma_frequency_eV": 2.18, "highest_plasma_frequency_eV": 2.35, "resistivity_times_mean_free_path_along_best_axis_1e-16_ohm_m2": 19.6, "resistivity_times_mean_free_path_along_worst_axis_1e-16_ohm_m2": 21.1}, "ground_state": {"method": "r²SCAN", "program": "dft", "energy_above_hull_meV_per_atom": 84, "magnetic_order": "none"}, "notes_on_the_results": {"notes": ["The plasma frequency is 2.35 eV in the ab plane and 2.18 along c, with a root mean square of 2.30. On their own k-mesh, these sums have 0.89 states per eV and atom at the Fermi level.", "The resistivity times λ is 19.6 × 10⁻¹⁶ Ω m² in the ab plane and 21.1 along c, with a harmonic mean of 20.1."]}, "run_times": {"this_property": ["r²SCAN single point with band energies (9 atoms, 324 k-points, bands at 96 k-points): 18 s on 4 vCPUs (AMD EPYC).", "r²SCAN single point with band energies, 4 runs (9 atoms, 324 k-points): from 10 s (bands at 320 k-points) to 13 s (bands at 527 k-points) on 16 vCPUs (AMD EPYC), summing to 45 s.", "BoltzTraP2, band interpolation and Boltzmann transport, 3 runs (9 atoms, 5 bands): from 3 s (96 irreducible k-points) to 3 s (527 irreducible k-points) on 4 vCPUs (Intel Xeon), summing to 9 s.", "Together these used 14 vCPU-minutes."]}}